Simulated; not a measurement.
{"material": "Al0.75Sc0.25N with Si on 6.25% of the cation sites and compensating vacancies on 2.08% of the cation sites, as a (0001) film at -2% biaxial strain", "wanted": "its permittivity, stiffness and piezoelectric constants", "series": ["Al0.75Sc0.25N with 3 X on cation sites and 1 cation vacancy, in a cell of 48 formula units, as a film at -2% strain: the element X changes", "Al0.75Sc0.25N with 3 Si on cation sites and 1 cation vacancy, in a cell of 48 formula units, as a film: the strain changes"], "method": "Plane-wave PAW DFT in our DFT code, at 0 K, in a neutral periodic cell of 48 formula units, Al32Sc12Si3N48, with a smooth cutoff centred at 570 eV (510 in HSE06). Structures were searched with the learned potential PET-MAD, and relaxed on the forces of r²SCAN+rVV10. The cations are in one fixed quasi-random arrangement. Vacancies and guest anions are on the lowest sites that a search of the stress-free phase found. The film is a bulk cell with no surfaces, whose plane is held at this strain from the same composition's stress-free wurtzite phase (positive is tensile). Its height is free. Values in r²SCAN, PBEsol and LDA are each relaxed again in that functional, on its own lattice. Gaps are between the last filled and the first empty level on four k-points that include Γ, after a search for lower electronic states, and HSE06's are on the r²SCAN+rVV10 structures. Optical permittivities and Born charges are by perturbation theory, on k-points that our DFT code refines. The ions' harmonic response, the stiffness and the Berry phases are by finite differences on the k-point (¼, ¼, ¼).", "definitions": "Permittivities are relative and at fixed strain, stiffnesses are at fixed field, and piezoelectric constants are the proper ones. All are those of one domain, with no part from moving walls, hopping defects or a change of phase. Axis 3 is c, from a cation to the anion that it bonds along c, and the tensors are averaged about it. d33f = e33/C33 and e31f = e31 − e33·C13/C33 are a clamped film's, kt² = e33²/(e33² + ε₀·ε33·C33), and the sound speed is the longitudinal one at open circuit. Stiffnesses are the slopes of the stress in the strained state, and C13 is that of σ3. The effective polar frequency is that at which one vibration with all the Born charges' strength would give the ions' part of the permittivity. The shifts are means along axis 3, for a field or a strain along it, and linearity is tested only there. Coordinations are Hoppe's effective ones.", "known_errors": ["Mean errors of r²SCAN+rVV10 against measurements at room temperature, with marks that were set beforehand: undoped wurtzites' stiffness, 5% on 15 values (mark 10%); undoped wurtzites' piezoelectric constants, 17% on 6 values (mark 20%); undoped wurtzites' static permittivity, 8% on 5 values (mark 15%); AlScN's stiffness, 5% on 14 values (mark 10%) and 8% on 6 changes with doping (mark 50%); AlScN's piezoelectric constants e, 10% on 11 values (mark 20%) and 22% on 2 changes with doping (mark 50%); AlScN's piezoelectric constants d, 13% on 7 values (mark 30%); d33 in wurtzite alloys other than AlScN, 57% on 4 values (mark 30%), which misses; their gain in d33, 37% on 6 changes with doping (mark 50%); AlN alloys' coupling, 36% on 7 values (mark 30%) and 65% on 2 changes with doping (mark 50%), which misses; AlN alloys' sound speed, 6% on 5 values (mark 7%) and 20% on 3 changes with doping (mark 50%); AlN alloys' static permittivity, 19% on 8 values (mark 20%); wurtzites' optical permittivity, 12% on 11 values (mark 10%) and 37% on 5 changes with doping (mark 50%), which misses.", "For AlN and its alloys alone, the sizes were off by these amounts: static permittivity −35 to +15% (9 values); constants e −13 to +24% (14 values); constants d −22 to +28% (9 values); coupling −4 to +94% (7 values); stiffness −16 to +14% (19 values); optical permittivity −6 to −3% (3 values).", "Most alloys' measured values are films' or resonators', and laboratories differ by up to about half, so that error may not all be the method's. Strained films, GaN's piezoelectric constants and hosts other than AlN, GaN and ZnO weren't checked against measurements.", "Against denser k-meshes, in three alloys, the semilocal permittivities, stiffnesses and e33 moved by 0.2% at most, and the shears' e by under 2%.", "In 8 polar cells VASP, along our DFT code's patterns of shifts, differed on average by 12.6% in the ions' part of ε33, 1.2% in e33 and 0.3% in C33.", "In 12 nitride alloys, the standard deviation between two or three quasi-random arrangements was 0 to 8% in e33, 1 to 12% in d33f and 0 to 5% in ε33."], "phases": {"wurtzite": {"static_permittivity_33": {"r²SCAN+rVV10": 11.52, "r²SCAN": 11.5, "PBEsol": 12.24, "LDA": 12.03}, "static_permittivity_11": {"r²SCAN+rVV10": 9.08, "r²SCAN": 9.1, "PBEsol": 9.64, "LDA": 9.47}, "optical_permittivity_33": {"r²SCAN+rVV10": 5.01, "r²SCAN": 4.98, "PBEsol": 5.47, "LDA": 5.41}, "optical_permittivity_11": {"r²SCAN+rVV10": 4.78, "r²SCAN": 4.76, "PBEsol": 5.19, "LDA": 5.14}, "e33_C_per_m2": {"r²SCAN+rVV10": 1.69, "r²SCAN": 1.61, "PBEsol": 1.75, "LDA": 1.86}, "e31_C_per_m2": {"r²SCAN+rVV10": -0.68, "r²SCAN": -0.66, "PBEsol": -0.69, "LDA": -0.71}, "e15_C_per_m2": {"r²SCAN+rVV10": -0.44, "r²SCAN": -0.43, "PBEsol": -0.45, "LDA": -0.47}, "d33f_pm_per_V": {"r²SCAN+rVV10": 5.82, "r²SCAN": 5.51, "PBEsol": 6.6, "LDA": 6.8}, "e31f_C_per_m2": {"r²SCAN+rVV10": -1.4, "r²SCAN": -1.32, "PBEsol": -1.48, "LDA": -1.58}, "thickness_coupling_kt2_percent": {"r²SCAN+rVV10": 8.8, "r²SCAN": 8.0, "PBEsol": 9.6, "LDA": 10.6}, "C33_GPa": {"r²SCAN+rVV10": 290, "r²SCAN": 292, "PBEsol": 266, "LDA": 274}, "C11_GPa": {"r²SCAN+rVV10": 345, "r²SCAN": 345, "PBEsol": 323, "LDA": 337}, "C12_GPa": {"r²SCAN+rVV10": 164, "r²SCAN": 162, "PBEsol": 159, "LDA": 168}, "C13_GPa": {"r²SCAN+rVV10": 123, "r²SCAN": 120, "PBEsol": 120, "LDA": 128}, "C44_GPa": {"r²SCAN+rVV10": 87, "r²SCAN": 88, "PBEsol": 80, "LDA": 83}, "sound_speed_along_c_km_per_s": {"r²SCAN+rVV10": 9.63, "r²SCAN": 9.64, "PBEsol": 9.29, "LDA": 9.37}, "gap_eV": {"r²SCAN+rVV10": 3.12, "r²SCAN": 3.14, "PBEsol": 2.71, "LDA": 2.7, "HSE06": 3.94}, "lattice_constants_A": {"r²SCAN+rVV10": [3.148, 5.085], "r²SCAN": [3.151, 5.096], "PBEsol": [3.154, 5.087], "LDA": [3.13, 5.041]}, "what_explains_them_in_r²SCAN+rVV10": {"c_over_a": 1.615, "mean_u": 0.3847, "least_and_most_buckling_of_a_column_A": [0.07, 0.75], "volume_per_cation_site_A3": 21.82, "density_g_per_cm3": 3.423, "by_element": {"Al": {"coordination": 3.9, "bond_A": 1.882, "bader_charge_e": 2.5, "born_charge_11_33_e": [2.61, 2.71], "shift_against_N_pm_per_MV_per_cm": 0.23, "shift_against_N_pm_per_percent_of_strain": 0.78}, "Sc": {"coordination": 4.0, "bond_A": 2.058, "bader_charge_e": 1.88, "born_charge_11_33_e": [3.03, 3.25], "shift_against_N_pm_per_MV_per_cm": 0.39, "shift_against_N_pm_per_percent_of_strain": 2.1}, "Si": {"coordination": 3.9, "bond_A": 1.761, "bader_charge_e": 3.14, "born_charge_11_33_e": [3.18, 3.38], "shift_against_N_pm_per_MV_per_cm": 0.2, "shift_against_N_pm_per_percent_of_strain": 0.3}, "N": {"coordination": 3.6, "bond_A": 1.896, "bader_charge_e": -2.33, "born_charge_11_33_e": [-2.7, -2.83]}}, "mean_stress_in_the_plane_GPa": -7.6, "vacancies'_and_guest_anions'_sites": [{"what": "cation vacancy", "bonded_sites": ["N", "N", "N", "N"], "nearest_dopant_A": 3.1}], "effective_polar_frequency_11_33_per_cm": [635, 540], "ions'_part_of_the_permittivity_33": {"linear": 6.51, "between fields of ±1 MV/cm": 6.5}, "with_the_ions_clamped": {"e33_C_per_m2": -0.61, "C33_GPa": 431}, "ions'_part_of_e33_C_per_m2": {"linear": 2.3, "between strains of ±0.5%": 2.3}}}}, "changes": {"from": "Al0.75Sc0.25N with Si on 6.25% of the cation sites and compensating vacancies on 2.08% of the cation sites, as a (0001) film at 0% biaxial strain", "the wurtzite phase's static permittivity along c": {"r²SCAN+rVV10": -0.76, "r²SCAN": -0.75, "PBEsol": -0.9, "LDA": -0.9, "methods_agree_on_the_sign": "yes"}, "the wurtzite phase's e33, in C/m²": {"r²SCAN+rVV10": -0.54, "r²SCAN": -0.53, "PBEsol": -0.61, "LDA": -0.62, "methods_agree_on_the_sign": "yes"}, "the wurtzite phase's d33 with its plane clamped, in pm/V": {"r²SCAN+rVV10": -3.43, "r²SCAN": -3.29, "PBEsol": -4.3, "LDA": -4.34, "methods_agree_on_the_sign": "yes"}, "the wurtzite phase's thickness coupling kt², in %": {"r²SCAN+rVV10": -7.2, "r²SCAN": -6.8, "PBEsol": -8.5, "LDA": -8.8, "methods_agree_on_the_sign": "yes"}, "the wurtzite phase's C33, in GPa": {"r²SCAN+rVV10": 49, "r²SCAN": 48, "PBEsol": 50, "LDA": 52, "methods_agree_on_the_sign": "yes"}}, "r²SCAN+rVV10_structure_of_the_wurtzite_phase": {"cell_A": [[9.444, 0.0, 0.0], [0.0, 10.905, 0.0], [0.0, 0.0, 10.17]], "fractional_positions": {"Al": "0.9995 0.0048 0.0005; 0.1613 0.2539 0.0041; 0.9983 0.1637 0.2512; 0.1624 0.4152 0.2459; 0.9934 0.0017 0.5043; 0.1548 0.2527 0.4996; 0.9952 0.1704 0.7529; 0.1583 0.4144 0.7536; 0.9985 0.5019 0.9992; 0.1547 0.9173 0.2603; 0.9958 0.4957 0.4997; 0.1584 0.7512 0.5021; 0.9912 0.6644 0.7485; 0.1589 0.9175 0.7472; 0.3307 0.1722 0.2606; 0.5080 0.2463 0.4983; 0.3350 0.5015 0.0079; 0.5029 0.7496 0.9944; 0.5078 0.9189 0.2586; 0.5109 0.7496 0.5058; 0.5068 0.9136 0.7458; 0.8338 0.2494 0.9981; 0.6690 0.1575 0.2578; 0.6757 0.9976 0.5039; 0.8329 0.2507 0.5037; 0.6715 0.1645 0.7503; 0.8381 0.7476 0.0007; 0.8409 0.9155 0.2561; 0.6793 0.5014 0.5110; 0.8338 0.7503 0.5010; 0.6797 0.6708 0.7511; 0.8396 0.9155 0.7502", "Sc": "0.1569 0.7516 0.9972; 0.3350 0.0038 0.0127; 0.5039 0.2655 0.0161; 0.3332 0.9950 0.4842; 0.3257 0.1609 0.7435; 0.5040 0.4137 0.7218; 0.3340 0.6695 0.2462; 0.3347 0.4920 0.4790; 0.3316 0.6685 0.7406; 0.6727 0.9999 0.0005; 0.8239 0.4113 0.2474; 0.6654 0.6621 0.2438", "Si": "0.9994 0.6666 0.2525; 0.8379 0.4190 0.7509; 0.6646 0.5066 0.9893", "N": "0.9999 0.0011 0.1891; 0.1600 0.2485 0.1915; 0.9939 0.1642 0.4402; 0.1439 0.4098 0.4298; 0.9966 0.0074 0.6909; 0.1459 0.2566 0.6851; 0.9978 0.1706 0.9397; 0.1619 0.4187 0.9425; 0.0034 0.5162 0.1872; 0.1436 0.7534 0.2037; 0.9965 0.6613 0.4311; 0.1438 0.9109 0.4428; 0.9910 0.4958 0.6931; 0.1441 0.7540 0.6890; 0.9851 0.6568 0.9311; 0.1582 0.9276 0.9329; 0.3276 0.9956 0.2261; 0.5026 0.2187 0.2035; 0.3282 0.1835 0.4485; 0.5214 0.4126 0.4971; 0.3328 0.9783 0.6898; 0.5101 0.2305 0.6855; 0.3245 0.1788 0.9456; 0.5090 0.4428 0.9334; 0.3196 0.4963 0.1908; 0.5043 0.7666 0.1768; 0.3347 0.6832 0.4565; 0.5218 0.9090 0.4423; 0.3113 0.4930 0.6849; 0.5214 0.7500 0.6897; 0.3391 0.6650 0.9492; 0.5017 0.9082 0.9297; 0.6759 0.9925 0.2042; 0.8328 0.2349 0.1827; 0.6747 0.1620 0.4460; 0.8331 0.4146 0.4504; 0.6757 0.9989 0.6937; 0.8327 0.2633 0.6958; 0.6761 0.1751 0.9318; 0.8278 0.4208 0.9305; 0.6741 0.5007 0.1538; 0.8544 0.7503 0.1908; 0.6722 0.6621 0.4493; 0.8368 0.9132 0.4431; 0.6997 0.5077 0.6983; 0.8375 0.7532 0.6870; 0.6731 0.6643 0.9406; 0.8491 0.9075 0.9368"}}, "run_times": ["one phase's search with PET-MAD, and its r²SCAN+rVV10 relaxations in our DFT code, 2 runs (95 atoms): 399 to 971 s each on 4 vCPUs (AMD EPYC).", "one phase's r²SCAN+rVV10 relaxations in our DFT code as a clamped film, with starts and steps from PET-MAD (95 atoms): 179 s on 8 vCPUs (Intel Xeon).", "r²SCAN+rVV10 relaxations and responses to fields and strains, for 1 phase, in our DFT code (95 atoms): 761 s on 16 vCPUs (Intel Xeon).", "the phases relaxed again in r²SCAN, in our DFT code, with steps from PET-MAD (95 atoms): 60 s on 8 vCPUs (AMD EPYC).", "r²SCAN relaxations and responses to fields and strains, for 1 phase, in our DFT code (95 atoms): 835 s on 16 vCPUs (Intel Xeon).", "the phases relaxed again in PBEsol, in our DFT code, with steps from PET-MAD (95 atoms): 63 s on 8 vCPUs (Intel Xeon).", "PBEsol relaxations and responses to fields and strains, for 1 phase, in our DFT code (95 atoms): 352 s on 16 vCPUs (Intel Xeon).", "the phases relaxed again in LDA, in our DFT code, with steps from PET-MAD (95 atoms): 68 s on 8 vCPUs (Intel Xeon).", "LDA relaxations and responses to fields and strains, for 1 phase, in our DFT code (95 atoms): 209 s on 16 vCPUs (AMD EPYC).", "HSE06 single points in our DFT code, with a search for lower electronic states (95 atoms): 174 s on 16 vCPUs (Intel Xeon)."]}